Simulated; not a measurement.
{"formula": "NaTlTeBr6", "space_group": "P-31c", "property": "relaxed structure and formation energy", "method": {"name": "r²SCAN+rVV10", "program": "our DFT code"}, "notes": ["A learned potential took the relaxation's first steps, and DFT finished it. No distortion of lower symmetry was looked for, except any that an order of spins or orbitals brings, so the crystal may be unstable against one.", "The values with spin–orbit coupling rest on a further run, with no atom moved. All the others leave it out. In our tests on six compounds, our DFT code and VASP differed by 0.01 eV per atom on average in the coupling's effect on the formation energy.", "The hull is built from a list of measured and predicted phases of these elements, in the same method. Most of those were relaxed by a learned potential and then loosely by DFT, which in a few left the potential's cell as it was.", "Without spin–orbit coupling, which lowers free atoms of Tl, Pb, Bi and Po, the cohesive energy is too high.", "Our list of phases has no other structure of this formula, so none was compared.", "Without spin–orbit coupling, the gap in r²SCAN+rVV10 of a halide of Tl or Pb is typically about 10% too narrow.", "With spin–orbit coupling a gap in r²SCAN+rVV10 is usually too narrow, so it needn't be nearer the real one than the gap without."], "structure": {"cell": {"a": 7.323, "c": 13.544}, "sites": [["Na", "2c", "1/3", "2/3", 0.25], ["Tl", "2b", 0, 0, 0], ["Te", "2d", "2/3", "1/3", 0.25], ["Br", "12i", 0.0212, 0.3772, 0.6321]], "relaxed_in": "r²SCAN+rVV10", "before_relaxation": {"source": "a calculated one from the Alexandria database", "space_group": "P-31c", "cell": {"a": 7.499, "c": 14.125}, "sites": [["Na", "2c", "1/3", "2/3", 0.25], ["Tl", "2b", 0, 0, 0], ["Te", "2d", "2/3", "1/3", 0.25], ["Br", "12i", 0.0269, 0.3783, 0.6369]]}}, "values": {"formation_energy_eV_per_atom": -0.812, "energy_above_hull_meV_per_atom": 44, "cohesive_energy_eV_per_atom": 2.47, "band_gap_eV": 2.04, "gap_is_direct": true, "least_direct_gap_eV": 2.04, "density_g_per_cm3": 4.41, "volume_Å3_per_atom": 34.94, "magnetic_order": "none", "formation_energy_with_spin_orbit_eV_per_atom": -0.787, "band_gap_with_spin_orbit_eV": 1.63, "least_direct_gap_with_spin_orbit_eV": 1.63, "dimensions_of_bonding": 3, "is_polar": false, "nearest_neighbours_Å": {"Te–Br": 2.72, "Na–Br": 2.93, "Tl–Br": 3.23}, "neighbours": {"Na": "6 Br at 2.93 Å [NaBr₆ octahedron, angles 80 to 95°]", "Tl": "6 Br at 3.23 Å [TlBr₆ octahedron]", "Te": "6 Br at 2.72 Å [TeBr₆ octahedron, angles 87 to 95°]", "Br": "1 Te at 2.72 Å, 1 Na at 2.93 Å and 1 Tl at 3.23 Å"}, "lowest_mixture_of_other_formulas": [{"formula": "Na2TeBr6", "space_group": "R-3", "share_of_atoms": 0.5, "formation_energy_eV_per_atom": -1.024, "structure_is_from": "our own calculations"}, {"formula": "Tl2TeBr6", "space_group": "P2_1/c", "share_of_atoms": 0.5, "formation_energy_eV_per_atom": -0.688, "structure_is_by_analogy": true}], "energy_above_that_mixture_meV_per_atom": 44}, "notes_on_the_results": {"notes": ["Through its 6 Br, Na shares edges with 3 Te, and corners with 6 Tl. Through its 6 Br, Tl shares corners with 6 Na and 6 Te. Through its 6 Br, Te shares edges with 3 Na, and corners with 6 Tl.", "The formation energy is relative to bcc Na, hcp Tl, trigonal Te and solid Br₂.", "The Tl₂TeBr₆ in the mixture lies 5 meV per atom below a measured form, which is in space group P4/mnc (COD 1533512).", "No moments survive from a start with parallel spins.", "The band gap is direct, at Γ."], "on_the_method": {"known_error": "On compounds with a large volume per atom in our tests, it missed measured formation enthalpies by 0.06 eV per atom and volumes by 1.7% on average. Its competing phases and elements may have used any of our builds. Put on one zero, their energies agreed within 0.13 meV per atom in nine of ten, but about one magnetic run in fifty ended in another state."}}, "run_times": {"relaxation_and_ground_state": ["The learned potential PET-MAD, first guess at the structure, which DFT may not use (18 atoms): 10 s on 4 vCPUs (Intel Xeon).", "Our DFT code, r²SCAN+rVV10 single point (18 atoms, 32 k-points, spin-polarised): 14 s on 16 vCPUs (Intel Xeon).", "Our DFT code, r²SCAN+rVV10 single point (18 atoms, 12 k-points): 11 s on 4 vCPUs (Intel Xeon).", "Our DFT code, r²SCAN+rVV10 relaxation, 2 runs (18 atoms): 11 s (32 k-points, 7 steps) and 11 s (75 k-points, 2 steps) on 16 vCPUs (Intel Xeon).", "Our DFT code, r²SCAN+rVV10 single point with band energies, 3 runs (18 atoms, 32 k-points): from 9 s (bands at 12 k-points) to 15 s (bands at 28 k-points) on 16 vCPUs (Intel Xeon), summing to 35 s.", "Our DFT code, r²SCAN+rVV10+SOC single point with band energies, 2 runs (18 atoms, 12 k-points): 14 s (bands at 9 k-points) and 22 s (with a search for the band edges over many further k-points) on 16 vCPUs (Intel Xeon).", "Together these used 30 vCPU-minutes."]}}